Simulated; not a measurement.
{"formula": "Na2Ba6Ru2V2O17", "space_group": "P6_3/mmc", "property": "magnetic ordering temperature, exchange couplings and magnons", "method": {"name": "r²SCAN linear response, with a classical Monte Carlo", "program": "The DFT code and UppASD 6.0.2", "known_error": "On insulators it came within a fifth of the measured ordering temperature for 10 of 16 in our first test, but within a quarter for only 3 of 11 in a second, where it gave 0.5 to 5 times the measured one."}, "notes": ["These values belong to the calculated collinear order, which may well not be the real one, and another order would have others.", "The spins are turned slightly, with all the electrons free to relax, and the energy is mapped on E = −Σ J e·e over pairs of unit vectors, so a positive J favours parallel spins.", "The response is on a k-mesh of 15 points, with 1172 empty bands and a smearing of 0.05 eV.", "The model leaves out anisotropy, which can hold a collinear order against a small gain.", "The Curie–Weiss temperature is much rougher than an ordering temperature, and can have the wrong sign where couplings compete.", "A coupling's neighbours are the number of such pairs that an atom of its first site has, on average.", "With the same couplings, quantum spins S would have mean-field and Curie–Weiss temperatures (S + 1)/S times as large as these classical ones.", "An element's sites are numbered as they come in the structure.", "The remaining notes are on the crystal's structure and ground state.", "r²SCAN can choose the wrong magnetic order, or give one to a crystal that really has none."], "caution": "Some of these results are doubtful; see the notes after them.", "structure": {"cell": {"a": 5.848, "c": 29.7}, "sites": [["Na", "4e", 0, 0, 0.1244], ["Ba", "2a", 0, 0, 0], ["Ba", "2b", 0, 0, 0.25], ["Ba", "4f", "1/3", "2/3", 0.0929], ["Ba", "4f", "1/3", "2/3", 0.6793], ["Ru", "4f", "1/3", "2/3", 0.2047], ["V", "4f", "1/3", "2/3", 0.5524], ["O", "4f", "1/3", "2/3", 0.0046], ["O", "6h", 0.4874, 0.9748, 0.25], ["O", "12k", 0.1753, 0.3506, 0.5731], ["O", "12k", 0.1776, 0.3552, 0.1704]], "relaxed_in": "r²SCAN", "starting_structure": "a calculated one from the Materials Project"}, "values": {"neel_temperature_K": null, "mean_field_temperature_K": null, "curie_weiss_temperature_K": -277, "model_keeps_the_order": false, "magnon_bandwidth_meV": null, "mean_spins_with_what_they_induce_μB": {"Ru": 2.81}, "chief_couplings": [{"pair": "Ru–Ru", "distance_Å": 2.69, "neighbours": 1, "spins": "opposed", "J_meV": -58.5}, {"pair": "Ru–Ru", "distance_Å": 5.85, "neighbours": 6, "spins": "67% opposed", "J_meV": -2.0}, {"pair": "Ru–Ru", "distance_Å": 6.44, "neighbours": 4, "spins": "parallel", "J_meV": -0.21}, {"pair": "Ru–Ru", "distance_Å": 6.44, "neighbours": 2, "spins": "opposed", "J_meV": -0.14}]}, "ground_state": {"method": "r²SCAN", "program": "dft", "energy_above_hull_meV_per_atom": 0, "magnetic_order": "antiferromagnetic"}, "notes_on_the_results": {"notes": ["In this calculation it is an insulator. The moment on O4 (0.20 μB) counts as induced, and not as a spin.", "All of one atom's couplings add up to: Ru +62.1 meV. In such a sum each counts as positive where it favours this order. The model fades them out between 7 and 14 Å, and each sum is of the faded ones, though the chief couplings are given whole. In the model, parallel spins lie 67 meV per spin above this order, with the structure held.", "Cooled in UppASD, the model ends in a spiral or canted state, 0.89 meV per spin below this order. That gain is 2.8% of the cooled state's energy. In that state the Ru–Ru pairs at 5.85 Å that are parallel in this order have a mean cosine of −0.50, and the Ru–Ru pairs at 5.85 Å that are opposed in this order have a mean cosine of −0.50.", "In a classical Monte Carlo (UppASD) the cooled state orders at 13 K, against 247 K in mean field. Since that state isn't the collinear order that was calculated, neither of its temperatures is given as a value. In one direction its order has next to no stiffness, since its layers or chains are hardly coupled or since couplings cancel, and a lone layer or chain of such spins never quite orders. So the Monte Carlo's figure is only an estimate: the temperature at which the order spreads across the finite sample that was simulated, or across one of its layers. Whether and where the real crystal orders would depend on its anisotropy and on quantum fluctuations, which are left out.", "The remaining notes are on the crystal's structure and ground state.", "Without a U, the gap in r²SCAN of a compound with moments on an open d shell can be several times too narrow.", "The ground state leaves out spin–orbit coupling, which is strong on Ru, and can change or remove the moments, and with them the order and any gap."]}, "run_times": {"this_property": ["r²SCAN single point (116 atoms, 15 k-points, spin-polarised, light settings): 2.4 min on 16 vCPUs (Intel Xeon).", "r²SCAN single point with exchange couplings (116 atoms, 15 k-points, spin-polarised): 64 min on 32 vCPUs (Intel Xeon).", "UppASD, classical Heisenberg Monte Carlo temperature scan with the model's ground state (8 spins and 172 couplings per cell, supercells of some thousands of spins): 3.1 min on 16 vCPUs (AMD EPYC).", "Together these used 36 vCPU-hours."]}}